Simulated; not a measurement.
{"formula": "HgCd3S4", "space_group": "P-43m", "property": "point defect", "of": {"defect": "Li on Hg's site"}, "method": {"name": "r²SCAN+rVV10 supercell at one k-point, searched from several starting structures in PBEsol, corrected for its size, and set against HSE06's band edges", "program": "VASP 6.6.1, with our DFT code for the band edges and the permittivity, and pydefect 0.10.1 for the correction", "known_error": "Twenty-four acceptors' levels were 0.26 eV from measured ones on average, and mostly too deep; formation energies were 0.5 eV off for Schottky and Frenkel pairs, nearly all in halides, and a like calculation of neutral oxygen vacancies was 0.8 eV off."}, "notes": ["Charges from +1 to −1 were calculated, in a supercell of 48 atoms whose images lie 10.2 Å apart. There, at one mean-value k-point, away from Γ, VASP relaxed ten defect structures with PBEsol, and then, with r²SCAN+rVV10, the best at each charge that the defect held. A relaxation stops, often at its first step in the second functional, once it is predicted to gain under 4 meV more in the first or 8 meV in the second, and that gain is counted. One that runs out of steps may have up to 50 meV left. The size correction (after Kumagai and Oba) uses a static permittivity of 11.4.", "The remaining notes are on the crystal's structure and ground state.", "Without spin–orbit coupling, a narrow gap in r²SCAN+rVV10 of a compound of Sb, Te, Hg or Tl can be too wide as well as too narrow."], "values": {"host_band_gap_eV": 1.66, "stable_charges": [1, 0, -1], "transition_levels": [{"charges": "+1/0", "above_valence_band_eV": 0.07, "below_conduction_band_eV": 1.59}, {"charges": "0/-1", "above_valence_band_eV": 0.08, "below_conduction_band_eV": 1.58, "kind": "shallow acceptor"}], "formation_energy_with_fermi_level_at_valence_band_top_eV": {"+1": 1.08, "0": 1.15, "-1": 1.23}, "formation_energy_with_fermi_level_in_mid_gap_eV": 0.4, "growth_for_these_energies": {"favours_the_defect": "most", "chemical_potentials_from_elements_at_0_K_eV": {"Li": -2.27, "Hg": -0.48}, "in_equilibrium_with": ["the phases into which the crystal would decompose, in its place", "elemental S", "solid HgS from the Materials Project", "solid Li₂S from the Materials Project"]}}, "structure": {"cell": {"a": 5.861}, "sites": [["Hg", "1a", 0, 0, 0], ["Cd", "3c", 0, 0.5, 0.5], ["S", "4e", 0.2518, 0.2518, 0.2518]], "relaxed_in": "r²SCAN+rVV10", "starting_structure": "a calculated one from the Alexandria database"}, "ground_state": {"method": "r²SCAN+rVV10", "program": "our DFT code", "energy_above_hull_meV_per_atom": 15, "magnetic_order": "none"}, "notes_on_the_results": {"notes": ["Aligned by the mean electrostatic potential, HSE06's valence-band top lies 0.36 eV below r²SCAN+rVV10's, and its conduction-band bottom 0.28 eV above r²SCAN+rVV10's, whose gap is 1.03 eV with the supercell's settings. These values leave out spin–orbit coupling, which hardly changes the ground state's gap. Unless it is said below, a deep level stays put while those edges move, so its depth changes by that edge's shift.", "The level (0/−1) is shallow: no deeper state of its hole was found by a search that began in PBEsol, and a hydrogen-like model with a calculated band mass of 0.78 free-electron masses binds it by roughly 0.082 eV.", "At a charge of −1, it has 4 S at 2.44 Å, where Hg had 4 S at 2.56 Å. At a charge of +1, it has 4 S at 2.31 to 2.43 Å, where Hg had 4 S at 2.56 Å, and lies 0.4 Å off the site, and 2 S atoms have moved 1.1 Å off their sites, and two S have formed a bond of 2.11 Å.", "These energies put the crystal 15 meV per atom above its competing phases of other formulas, which is within the functional's error, so it is taken as level with them, which narrows the chemical potentials' range or fixes them.", "With the Fermi level less than 0.43 eV below the conduction-band bottom its energy is below zero, so it would form until it had pushed the Fermi level back.", "The level (+1/0) lies so near the valence-band top that the charge +1 may not be stable. This Li has no valence electron left to give once the defect's charge is −1, so at +1 the further holes are on the host's atoms. Only the nearest neighbours are listed, so longer bonds may be left out."]}, "run_times": {"this_property": ["Our DFT code, r²SCAN single point, 2 runs (8 atoms): 5 s (54 k-points) and 10 s (256 k-points) on 4 vCPUs (AMD EPYC).", "Our DFT code, r²SCAN single point with band energies, 3 runs (8 atoms): from 6 s (5×5×5 k-mesh, bands at 4 k-points) to 8 s (54 k-points, bands at 19 k-points) on 4 vCPUs (AMD EPYC), summing to 21 s.", "Our DFT code, HSE06 single point (8 atoms, 5×5×5 k-mesh): 24 s on 16 vCPUs (AMD EPYC).", "Our DFT code, r²SCAN DFPT Γ-point phonons, permittivity and Born charges with their ground state (8 atoms, 108 k-points, 500-point k-mesh for the density and further k-points of its own for the field's response): 48 s on 16 vCPUs (AMD EPYC).", "pydefect, finite-size charge corrections, 14 runs: 2 to 3 s each on 4 vCPUs (Intel Xeon), summing to 30 s.", "Its runs, timed or not, include those on the perfect crystal, and any on an element, but not those behind its hull of competing phases."]}}